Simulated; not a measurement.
{"formula": "BaCuB2O5", "space_group": "C2", "property": "the electronic and static permittivities, Born charges and optical vibrations at Γ", "method": {"name": "the dielectric response, starting from the crystal as relaxed in r²SCAN0", "program": "our DFT code", "run_in": "r²SCAN, with HSE06's ε∞", "as_run": ["A magnet's response isn't set up here in r²SCAN0, so the crystal was relaxed again in r²SCAN. Its cell is then 1.3% larger, and its gap on the k-mesh is 1.60 eV."], "in_general": "Perturbation theory gives the electronic permittivity and, except in most magnets, the Born charges. Where it can't take the ground state's functional, another stands in. Harmonic vibrations give the ions' part. Against measurements, r²SCAN's electronic permittivity was typically 5% off (HSE06's 2%), at worst 31% high or 66% low, and the top frequency 3%. Across 120 crystals, r²SCAN's static permittivity was typically 4% off below 20, and 21% above. Our DFT code gives the electrons' response and force constants. A repeat uses VASP. Our own scripts take slopes where runs give only forces or Berry phases, impose symmetry and sum rules, find the modes, and apply Gonze and Lee's formulas.", "caveats": ["Our DFT code calculated the vibrations at Γ and the Born charges in r²SCAN, from the forces and the Berry phases with atoms moved, for the relaxed crystal, in its magnetic order. Perturbation theory here doesn't take that functional with spin, so the electronic permittivity is HSE06's, on the same structure. In our tests HSE06's electronic permittivity was 5% below the measured one in MnO, and 7 to 25% below PBEsol+U's in four oxides."]}, "notes": ["A magnet's response isn't set up here in r²SCAN0, so the crystal was relaxed again in r²SCAN. Its cell is then 1.3% larger, and its gap on the k-mesh is 1.60 eV.", "Our DFT code calculated the vibrations at Γ and the Born charges in r²SCAN, from the forces and the Berry phases with atoms moved, for the relaxed crystal, in its magnetic order. Perturbation theory here doesn't take that functional with spin, so the electronic permittivity is HSE06's, on the same structure. In our tests HSE06's electronic permittivity was 5% below the measured one in MnO, and 7 to 25% below PBEsol+U's in four oxides."], "values": {"electronic_permittivity": "2.93 (in HSE06, on the structure from r²SCAN)", "static_permittivity": 7.5, "refractive_index": "1.712 (in HSE06, on the structure from r²SCAN)", "birefringence": "0.18 (in HSE06, on the structure from r²SCAN)", "lowest_optical_vibration_at_Γ_in_cm⁻¹": "97 (in r²SCAN)", "highest_vibration_at_Γ_without_the_longitudinal_shift_in_cm⁻¹": "1354 (in r²SCAN)", "highest_vibration_at_Γ_with_the_longitudinal_shift_in_cm⁻¹": 1481}, "structure": {"cell": {"a": 6.461, "b": 9.133, "c": 3.985, "beta": 96.09}, "sites": [["Ba", "2a", 0, 0, 0], ["Cu", "2b", 0, 0.5897, 0.5], ["B", "4c", 0.1793, 0.3044, 0.404], ["O", "2b", 0, 0.2351, 0.5], ["O", "4c", 0.1874, 0.7234, 0.7544], ["O", "4c", 0.2144, 0.4481, 0.4679]], "relaxed_in": "r²SCAN0", "starting_structure": "a measured one from the Crystallography Open Database"}, "notes_on_the_results": {"notes": ["Electronic permittivity ε∞, with the ions held: 3.18 along b, and from 2.57 to 3.03 in the plane of a and c, with a mean of 2.93. Well below the gap and above the vibrations, the mean gives a refractive index of 1.712, and the birefringence is 0.180.", "Born charges in e, as means over directions: Ba +2.68 (principal values +2.47, +2.64 and +2.92), Cu +1.83 (principal values +0.86, +2.30 and +2.34), B +2.13 (principal values +0.47, +2.64 and +3.28), O1 −1.70 (principal values −2.77, −1.59 and −0.75), O2 −1.81 (principal values −2.84, −1.41 and −1.19), O3 −1.72 (principal values −2.52, −1.55 and −1.10).", "Static permittivity, with the ions free and the cell held: 8.92 along b, and from 6.22 to 7.43 in the plane of a and c, with a mean of 7.52. Of the 4.59 that the ions add to the mean, 1.10 comes from the vibration at 97 cm⁻¹ (kinetic energy 53% Ba, 24% Cu and 19% O), 0.57 from that at 131 cm⁻¹ (37% Ba, 29% O and 27% Cu) and 0.44 from that at 103 cm⁻¹ (48% Cu and 44% Ba). The polar vibrations' mean frequency, weighted by what each adds and taken over inverse squares, is 139 cm⁻¹.", "Optical vibrations at Γ, without the longitudinal shift, run from 97 to 1354 cm⁻¹, and number 24. The lowest one's kinetic energy is 53% Ba, 24% Cu and 19% O, and the highest one's 75% B and 25% O. With the field that a long polar wave brings, the highest frequency in any direction is 1481 cm⁻¹.", "For comparison, the crystal was relaxed again and calculated wholly in PBEsol, with a U of 7 eV on Cu. Its volume there is 1.2% smaller. That gives a mean electronic permittivity of 3.47 and a static one of 8.57, with the lowest vibration at 90 cm⁻¹."]}, "run_times": {"this_calculation": ["Our DFT code, r²SCAN single point (9 atoms, 80 k-points, spin-polarised): 19 s on 4 vCPUs (AMD EPYC).", "Our DFT code, r²SCAN single point (9 atoms, 324 k-points, spin-polarised): 25 s on 16 vCPUs (Intel Xeon).", "Our DFT code, r²SCAN relaxation (9 atoms, 80 k-points, spin-polarised, 10 steps): 31 s on 16 vCPUs (AMD EPYC).", "Our DFT code, r²SCAN single point with band energies, 3 runs (9 atoms, 324 k-points, spin-polarised): from 16 s (bands at 174 k-points) to 55 s (bands at 31 k-points) on 16 vCPUs, summing to 95 s.", "Our DFT code, r²SCAN finite-difference Γ-point phonons with their ground state (9 atoms, 120 k-points, spin-polarised): 7.5 min on 16 vCPUs (AMD EPYC).", "Our DFT code, r²SCAN single point with Berry-phase polarisation (9 atoms, 175 k-points, spin-polarised): 35 s on 4 vCPUs (AMD EPYC).", "Our DFT code, r²SCAN single point with Berry-phase polarisation, 27 runs (9 atoms, 175 k-points, spin-polarised): 14 to 55 s each on 16 vCPUs, summing to 11 min.", "Our DFT code, HSE06 single point (9 atoms, 45 k-points, spin-polarised): 42 s on 16 vCPUs (AMD EPYC).", "Our DFT code, HSE06 DFPT permittivity and Born charges with their ground state (9 atoms, 45 k-points, 128-point k-mesh for the field's response in a reduced basis, 224-point k-mesh for the sum of the electric susceptibility, 3×3×3 k-mesh for the exact exchange in that response, spin-polarised): 90 min on 32 vCPUs (AMD EPYC).", "Our DFT code, PBEsol+U single point, 5 runs (9 atoms, spin-polarised): from 3 s (40 k-points, light settings) to 36 s (324 k-points) on 4 vCPUs (AMD EPYC), summing to 61 s.", "Our DFT code, PBEsol+U search for the lowest filling of the orbitals, 2 runs (9 atoms, 24 k-points, spin-polarised, light settings): 4 s each on 4 vCPUs (AMD EPYC).", "Our DFT code, PBEsol+U relaxation (9 atoms, 80 k-points, spin-polarised, 9 steps): 64 s on 4 vCPUs (AMD EPYC).", "Our DFT code, PBEsol+U single point with band energies (9 atoms, 324 k-points, bands at 174 k-points, spin-polarised): 12 s on 16 vCPUs (AMD EPYC).", "Our DFT code, PBEsol+U single point with band energies, 2 runs (9 atoms, 324 k-points, spin-polarised): 29 s (bands at 10 k-points) and 30 s (bands at 36 k-points) on 4 vCPUs (AMD EPYC).", "Our DFT code, PBEsol+U DFPT Γ-point phonons, permittivity and Born charges with their ground state (9 atoms, 120 k-points, 480-point k-mesh for the field's response in a reduced basis, 800-point k-mesh for the sum of the electric susceptibility, spin-polarised): 2.1 min on 16 vCPUs (AMD EPYC).", "Together these used 55 vCPU-hours."]}}